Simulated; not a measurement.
{"formula": "Sc3NiZn8", "space_group": "R3m", "property": "plasma frequency and Fermi velocity", "method": {"name": "r²SCAN", "program": "The DFT code and BoltzTraP2 26.3.1", "known_error": "In our tests on 28 metals, its plasma frequencies missed the measured ones by 13% in the median and were mostly too high, most of all in the magnets Fe and FeSn, at 1.7 and 2.6 times the measured."}, "notes": ["BoltzTraP2 interpolated the bands from 826 irreducible k-points. The sums over the Fermi surface are at 300 K, without spin–orbit coupling. The plasma frequency is Drude's, unscreened. All electrons are taken to have one mean free path λ, which isn't calculated. Correlations that make electrons heavier are left out."], "values": {"plasma_frequency_eV": 3.23, "rms_fermi_velocity_1e5_m_per_s": 3.52, "resistivity_times_mean_free_path_1e-16_ohm_m2": 17.8, "lowest_plasma_frequency_eV": 3.05, "highest_plasma_frequency_eV": 3.32, "resistivity_times_mean_free_path_along_best_axis_1e-16_ohm_m2": 17.1, "resistivity_times_mean_free_path_along_worst_axis_1e-16_ohm_m2": 19.6}, "structure": {"cell": {"a": 5.068, "c": 25.181}, "sites": [["Sc", "3a", 0, 0, 0], ["Sc", "3a", 0, 0, 0.1257], ["Sc", "3a", 0, 0, 0.5121], ["Ni", "3a", 0, 0, 0.6208], ["Zn", "3a", 0, 0, 0.3152], ["Zn", "3a", 0, 0, 0.8166], ["Zn", "9b", 0.1664, 0.8336, 0.9008], ["Zn", "9b", 0.1675, 0.8325, 0.3976]], "relaxed_in": "r²SCAN", "starting_structure": "a calculated one from the Alexandria database"}, "ground_state": {"method": "r²SCAN", "program": "dft", "energy_above_hull_meV_per_atom": 69, "magnetic_order": "none"}, "notes_on_the_results": {"notes": ["The plasma frequency is 3.32 eV in the ab plane and 3.05 along c, with a root mean square of 3.23. On their own k-mesh, these sums have 0.50 states per eV and atom at the Fermi level.", "The resistivity times λ is 17.1 × 10⁻¹⁶ Ω m² in the ab plane and 19.6 along c, with a harmonic mean of 17.8."]}, "run_times": {"this_property": ["r²SCAN single point with band energies (12 atoms, 256 k-points, bands at 58 k-points): 33 s on 4 vCPUs (AMD EPYC).", "r²SCAN single point with band energies, 6 runs (12 atoms, 256 k-points): from 13 s (bands at 132 k-points) to 38 s (bands at 320 k-points) on 16 vCPUs (AMD EPYC), summing to 2.7 min.", "BoltzTraP2, band interpolation and Boltzmann transport, 4 runs (12 atoms, 8 bands): from 3 s (58 irreducible k-points) to 6 s (826 irreducible k-points) on 4 vCPUs (AMD EPYC), summing to 16 s.", "Together these used 46 vCPU-minutes."]}}